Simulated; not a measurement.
{"formula": "BaVOF4", "space_group": "Pca2_1", "property": "band gap and magnetic moments under pressure", "method": {"name": "r²SCAN+U (U = 1 eV on V), from cells of slightly less and more volume with the shape and atoms relaxed, at 0 K", "program": "dft", "known_error": "In our tests of r²SCAN on nine mostly stiff crystals without moments, the gap's dE/d ln V was on average 1.0 eV from the measured one and its dE/dP 7 meV per GPa, though a soft crystal's error per GPa can be many times that, and those tests say nothing of a magnet's slopes."}, "notes": ["The remaining notes are on the crystal's structure and ground state.", "In our tests on five chlorides and bromides, the gap in r²SCAN with a U was up to 1.5 eV too narrow. We have tested no fluoride, whose gap may be several eV too narrow.", "r²SCAN+U can choose the wrong magnetic order, or give one to a crystal that really has none.", "A U can give moments to a compound with one d electron that really has none, as it does the metal SrVO₃, and VO₂, whose ions really pair."], "caution": "Some of these results are doubtful; see the notes after them.", "structure": {"cell": {"a": 13.657, "b": 5.195, "c": 5.451}, "sites": [["Ba", "4a", 0.0951, 0.2382, 0], ["V", "4a", 0.1747, 0.7993, 0.4964], ["O", "4a", 0.2466, 0.9277, 0.2707], ["F", "4a", 0.0801, 0.6618, 0.2727], ["F", "4a", 0.0824, 0.684, 0.7476], ["F", "4a", 0.0865, 0.0901, 0.5058], ["F", "4a", 0.2326, 0.4775, 0.5287]], "relaxed_in": "r²SCAN+U (U = 1 eV on V)", "starting_structure": "a guess, made by putting other elements into another crystal's structure, and relaxing or resizing it with learned potentials"}, "values": {"gap_slope_with_pressure_meV_per_GPa": -13.0, "gap_slope_with_log_volume_eV": 0.71, "least_direct_gap_slope_with_log_volume_eV": 0.52, "log_moment_slope_with_log_volume": 0.19, "hydrostatic_bulk_modulus_GPa": 55.0}, "ground_state": {"method": "r²SCAN+U", "program": "dft", "energy_above_hull_meV_per_atom": 0, "band_gap_eV": 1.4, "magnetic_order": "ferromagnetic", "kind_of_order_is_decided_in_this_method": false}, "notes_on_the_results": {"notes": ["With 2% less and more volume (steps of 0.02 in ln V), and the shape and atoms relaxed, in the same magnetic order, the pressure changes by +1.18 and −1.02 GPa, which is a bulk modulus of 55.0 GPa. Each 1% of volume changes a by 0.14%, b by 0.70% and c by 0.16%.", "The r²SCAN+U gap changes by −16 meV when squeezed and by +13 meV when stretched, so dE/d ln V is 0.71 eV and dE/dP is −13.0 meV per GPa.", "The least direct gap changes by −12 meV when squeezed and by +9 meV when stretched, so its dE/d ln V is 0.52 eV and its dE/dP is −9.5 meV per GPa.", "The integral of the spin density's size, which is 0.18 μB per atom, changes by −0.35% when squeezed and by +0.39% when stretched, so d ln m/d ln V is 0.19. The net moment doesn't change.", "A slope of under 1 eV in the volume is within the method's error, so even its sign is unsure.", "The remaining notes are on the crystal's structure and ground state.", "The magnetic order is undecided, since the lowest states are too close to rank with confidence."]}, "run_times": {"this_property": ["r²SCAN+U relaxation in a fixed cell, 6 runs (28 atoms, 100 k-points, spin-polarised): from 48 s (1 step) to 4.2 min (6 steps) on 16 vCPUs (Intel Xeon), summing to 15 min.", "r²SCAN+U single point with band energies, 3 runs (28 atoms, 100 k-points, spin-polarised): from 32 s (bands at 33 k-points) to 77 s (bands at 34 k-points) on 16 vCPUs, summing to 3.0 min.", "Together these used 4.8 vCPU-hours."]}}